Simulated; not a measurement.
{"material": "monolayer SnS₂ on Td-MoTe₂", "family": "contacts to monolayer semiconductors", "design": {"channel": "SnS2", "contact": "Td-MoTe2", "face": null}, "system": "monolayer SnS₂ on Td-MoTe₂", "channel": "SnS₂", "contact": "Td-MoTe₂", "contact_structure": "Td, of 1T′ sheets", "contact_face": "(001)", "method": "One unstrained sheet on a slab of the contact, relaxed in r²SCAN+rVV10 by our DFT code, with 0.1 eV of Gaussian smearing, from a structure that the learned potential PET-MAD had chosen and relaxed. The free sheet's HSE06 band edges, with spin–orbit shifts from r²SCAN in VASP, are placed by the electrostatic potential at the sheet's innermost atoms. The values are the cells' weighted mean.", "check_against_measurements": {"summary": "Against published spectra of 18 monolayers on clean conductors (such as those of Bruix et al.), hole barriers were 0.20 eV off (root mean square, and 0.64 at worst), and the change from one channel to another 0.13 eV off, while three monolayer transistors' electron barriers (Xing et al. and Liu et al.) were 0.16 to 0.63 eV under the calculated ones. The change from one contact to another is much less sure: in those spectra it was 0.23 eV off, no better than predicting no change (0.20), and in devices, mostly of thicker flakes that were calculated as one sheet, it was 0.34 eV off against 0.42, a gain that rests on one laboratory's series, with only 5 of 14 large calculated changes measured at half their size or more. One more measured contact gave no result, as its relaxation didn't settle. A later comparison, with one spectrum each of MoSSe, WSSe, PtTe₂, phosphorene, arsenene and PbI₂ (such as that of Sakano et al.), was worse: their hole barriers were 0.38 eV off (0.73 for phosphorene), and a change of channel 0.41 eV, against 0.73 for predicting none. Beyond those, only the dichalcogenides of Mo and W, PtSe₂, InSe and GaSe were compared. The other properties, the metallic compounds and most of the other contacts weren't.", "properties": {"electron barrier": {"bar": "missed, with an error of 0.23 eV in a change of contact in spectra, against 0.20 for predicting no change, though it met the bar in devices and, over all the spectra, for a change of channel", "least_change_taken_as_resolved": "0.45 eV"}, "hole barrier": {"bar": "missed, with an error of 0.23 eV in a change of contact in spectra, against 0.20 for predicting no change, though it met the bar in devices and, over all the spectra, for a change of channel", "least_change_taken_as_resolved": "0.45 eV"}}, "failed": {"a barrier's change between two contacts, against spectra": "an error in a change of 0.23 eV, against a bar of 0.40 and 0.20 for predicting no change, though it beat that against devices"}}, "limits": "This is an ideal, clean and static contact to an undoped sheet, unlike a metal that is evaporated straight onto one. The free sheet's edges are moved rigidly, which leaves out the contact's screening of the gap and the mixing of their states. Barriers read from transistors can be far lower. Only pure Fe, Co and Ni have spin, and no charge density wave is looked for, though a contact's free top layer can relax into one. The sheet can shift one thin slab's work function by up to about 0.3 eV.", "definitions": "The electron barrier is the sheet's conduction edge less the Fermi level, and the hole barrier the Fermi level less its valence edge. The spacing is between the two facing planes of atoms. The work of separation parts the two without letting either relax.", "free_sheet": {"structure": "1T", "lattice_A": [3.655, 3.655], "ionisation_energy_eV": 7.399, "electron_affinity_eV": 4.935}, "values": {"electron_barrier_eV": 0.268, "hole_barrier_eV": 2.195, "work_function_of_slab_underside_eV": 4.774, "vacuum_level_change_on_adding_sheet_eV": 0.435, "rigid_work_of_separation_J_per_m2": 0.232, "spacing_between_outer_planes_A": 3.428}, "cells": [{"contact_thickness": "2 layers", "contact_strains": [0.0276, -0.031], "area_A2": 219.84, "weight": 1, "values": {"electron_barrier_eV": 0.268, "hole_barrier_eV": 2.195, "work_function_of_slab_underside_eV": 4.774, "vacuum_level_change_on_adding_sheet_eV": 0.435, "rigid_work_of_separation_J_per_m2": 0.232, "spacing_between_outer_planes_A": 3.428}, "largest_force_eV_per_A": 0.096, "structure_from_learned_potential": {"cell_A": [[-1.828, 9.496, 0.0], [-21.931, -6.331, 0.0], [0.0, 0.0, 31.736]], "symbols": ["Sn", "S", "S", "Sn", "S", "S", "Sn", "S", "S", "Sn", "S", "S", "Sn", "S", "S", "Sn", "S", "S", "Sn", "S", "S", "Sn", "S", "S", "Sn", "S", "S", "Sn", "S", "S", "Sn", "S", "S", "Sn", "S", "S", "Sn", "S", "S", "Sn", "S", "S", "Sn", "S", "S", "Sn", "S", "S", "Sn", "S", "S", "Sn", "S", "S", "Sn", "S", "S", "Te", "Te", "Te", "Te", "Te", "Te", "Te", "Te", "Te", "Te", "Te", "Te", "Te", "Te", "Te", "Te", "Te", "Te", "Te", "Te", "Mo", "Mo", "Mo", "Mo", "Mo", "Mo", "Mo", "Mo", "Mo", "Mo", "Mo", "Mo", "Mo", "Mo", "Mo", "Mo", "Mo", "Mo", "Mo", "Mo", "Te", "Te", "Te", "Te", "Te", "Te", "Te", "Te", "Te", "Te", "Te", "Te", "Te", "Te", "Te", "Te", "Te", "Te", "Te", "Te", "Te", "Te", "Te", "Te", "Te", "Te", "Te", "Te", "Te", "Te", "Te", "Te", "Te", "Te", "Te", "Te", "Te", "Te", "Te", "Te", "Mo", "Mo", "Mo", "Mo", "Mo", "Mo", "Mo", "Mo", "Mo", "Mo", "Mo", "Mo", "Mo", "Mo", "Mo", "Mo", "Mo", "Mo", "Mo", "Mo", "Te", "Te", "Te", "Te", "Te", "Te", "Te", "Te", "Te", "Te", "Te", "Te", "Te", "Te", "Te", "Te", "Te", "Te", "Te", "Te"], "positions_A": [[-43.403, 0.022, 23.14], [-43.436, 2.126, 24.61], [-41.533, 1.068, 21.733], [-45.225, 3.192, 23.103], [-45.258, 5.295, 24.572], [-43.342, 4.242, 21.694], [-39.739, 0.02, 23.234], [-39.769, 2.134, 24.704], [-37.903, 1.098, 21.785], [-41.564, 3.19, 23.216], [-41.604, 5.302, 24.678], [-39.73, 4.258, 21.756], [-43.397, 6.36, 23.168], [-43.436, 8.454, 24.642], [-41.542, 7.418, 21.731], [-36.095, 0.05, 23.287], [-36.087, 2.16, 24.733], [-34.292, 1.099, 21.758], [-37.93, 3.202, 23.271], [-37.933, 5.313, 24.736], [-36.122, 4.261, 21.798], [-39.752, 6.359, 23.26], [-39.769, 8.474, 24.725], [-37.915, 7.437, 21.825], [-34.271, 3.21, 23.238], [-34.243, 5.328, 24.696], [-32.481, 4.283, 21.71], [-36.093, 6.376, 23.281], [-36.074, 8.498, 24.727], [-34.306, 7.432, 21.736], [-30.622, 3.23, 23.154], [-30.587, 5.341, 24.597], [-28.809, 4.268, 21.614], [-32.453, 6.39, 23.176], [-32.415, 8.503, 24.63], [-30.66, 7.435, 21.644], [-34.281, 9.548, 23.216], [-34.247, 11.671, 24.666], [-32.495, 10.617, 21.7], [-26.964, 3.209, 23.072], [-26.954, 5.321, 24.531], [-25.123, 4.253, 21.6], [-28.789, 6.381, 23.083], [-28.772, 8.489, 24.54], [-26.957, 7.427, 21.587], [-30.619, 9.55, 23.114], [-30.592, 11.662, 24.57], [-28.813, 10.586, 21.59], [-23.294, 3.194, 23.077], [-23.324, 5.298, 24.552], [-21.441, 4.245, 21.637], [-25.126, 6.372, 23.071], [-25.144, 8.477, 24.533], [-23.272, 7.422, 21.614], [-26.959, 9.54, 23.056], [-26.962, 11.64, 24.523], [-25.108, 10.586, 21.59], [0.279, 0.201, 18.371], [-2.469, 2.402, 18.353], [-5.185, 4.624, 18.37], [-8.849, -0.476, 18.389], [-7.923, 6.799, 18.349], [-11.557, 1.803, 18.414], [-15.277, -3.277, 18.421], [-14.372, 3.949, 18.354], [-18.007, -1.028, 18.396], [-20.78, 1.142, 18.366], [-2.015, 6.062, 17.803], [-4.744, 8.276, 17.792], [-5.663, 0.981, 17.779], [-11.152, 5.416, 17.816], [-8.385, 3.195, 17.838], [-12.071, -1.856, 17.862], [-17.565, 2.591, 17.841], [-14.782, 0.357, 17.85], [-18.471, -4.684, 17.837], [-21.197, -2.483, 17.778], [-22.539, 1.76, 16.4], [-1.49, 0.791, 16.403], [-4.257, 3.018, 16.4], [-7.899, -2.069, 16.418], [-6.966, 5.194, 16.397], [-10.658, 0.166, 16.451], [-16.172, 4.629, 16.435], [-13.332, 2.344, 16.433], [-17.044, -2.664, 16.45], [-19.768, -0.453, 16.419], [-20.761, -4.784, 16.195], [-1.591, 3.771, 16.192], [-4.326, 5.982, 16.189], [-7.999, 0.911, 16.217], [-5.227, -1.327, 16.188], [-10.689, 3.115, 16.22], [-14.372, -1.931, 16.24], [-13.497, 5.363, 16.233], [-17.1, 0.299, 16.234], [-19.881, 2.531, 16.222], [-2.921, 7.996, 14.818], [-3.829, 0.706, 14.842], [-6.58, 2.903, 14.827], [-10.242, -2.135, 14.874], [-9.309, 5.133, 14.84], [-12.962, 0.069, 14.855], [-18.471, 4.54, 14.854], [-15.693, 2.316, 14.883], [-19.354, -2.751, 14.854], [-22.099, -0.546, 14.841], [-21.639, 3.11, 14.235], [-0.62, 2.16, 14.241], [-3.37, 4.369, 14.233], [-7.032, -0.701, 14.257], [-6.114, 6.57, 14.225], [-9.78, 1.494, 14.256], [-13.434, -3.538, 14.266], [-12.502, 3.752, 14.286], [-16.153, -1.318, 14.28], [-18.88, 0.926, 14.275], [-1.517, 6.92, 11.127], [-2.431, -0.361, 11.127], [-5.172, 1.855, 11.127], [-10.655, 6.287, 11.127], [-7.913, 4.071, 11.127], [-11.569, -0.994, 11.127], [-17.051, 3.438, 11.127], [-14.31, 1.222, 11.127], [-17.965, -3.843, 11.127], [-20.707, -1.627, 11.127], [-21.181, -5.292, 10.536], [-1.992, 3.255, 10.536], [-4.733, 5.471, 10.536], [-8.388, 0.406, 10.536], [-7.474, 7.687, 10.536], [-11.13, 2.622, 10.536], [-14.785, -2.443, 10.536], [-13.871, 4.838, 10.536], [-17.526, -0.227, 10.536], [-20.268, 1.989, 10.536], [-2.514, 8.546, 9.162], [-3.427, 1.266, 9.162], [-6.169, 3.481, 9.162], [-9.824, -1.584, 9.162], [-8.91, 5.697, 9.162], [-12.565, 0.632, 9.162], [-16.221, -4.432, 9.162], [-15.307, 2.848, 9.162], [-18.962, -2.217, 9.162], [-21.703, -0.001, 9.162], [-2.458, 5.616, 8.959], [-5.199, 7.832, 8.959], [-6.113, 0.551, 8.959], [-11.596, 4.983, 8.959], [-8.854, 2.767, 8.959], [-12.51, -2.298, 8.959], [-17.992, 2.134, 8.959], [-15.251, -0.082, 8.959], [-18.906, -5.147, 8.959], [-21.648, -2.931, 8.959], [-22.169, 2.362, 7.559], [-1.151, 1.412, 7.559], [-3.893, 3.628, 7.559], [-7.548, -1.437, 7.559], [-6.634, 5.844, 7.559], [-10.289, 0.779, 7.559], [-15.772, 5.211, 7.559], [-13.031, 2.995, 7.559], [-16.686, -2.07, 7.559], [-19.427, 0.146, 7.559], [-3.46, 7.235, 7.0], [-4.374, -0.046, 7.0], [-7.115, 2.17, 7.0], [-10.77, -2.895, 7.0], [-9.856, 4.386, 7.0], [-13.512, -0.679, 7.0], [-18.994, 3.753, 7.0], [-16.253, 1.537, 7.0], [-19.908, -3.528, 7.0], [-22.65, -1.312, 7.0]]}, "structure_after_dft": {"cell_A": [[-1.828, 9.496, 0.0], [-21.931, -6.331, 0.0], [0.0, 0.0, 31.736]], "symbols": ["Sn", "S", "S", "Sn", "S", "S", "Sn", "S", "S", "Sn", "S", "S", "Sn", "S", "S", "Sn", "S", "S", "Sn", "S", "S", "Sn", "S", "S", "Sn", "S", "S", "Sn", "S", "S", "Sn", "S", "S", "Sn", "S", "S", "Sn", "S", "S", "Sn", "S", "S", "Sn", "S", "S", "Sn", "S", "S", "Sn", "S", "S", "Sn", "S", "S", "Sn", "S", "S", "Te", "Te", "Te", "Te", "Te", "Te", "Te", "Te", "Te", "Te", "Te", "Te", "Te", "Te", "Te", "Te", "Te", "Te", "Te", "Te", "Mo", "Mo", "Mo", "Mo", "Mo", "Mo", "Mo", "Mo", "Mo", "Mo", "Mo", "Mo", "Mo", "Mo", "Mo", "Mo", "Mo", "Mo", "Mo", "Mo", "Te", "Te", "Te", "Te", "Te", "Te", "Te", "Te", "Te", "Te", "Te", "Te", "Te", "Te", "Te", "Te", "Te", "Te", "Te", "Te", "Te", "Te", "Te", "Te", "Te", "Te", "Te", "Te", "Te", "Te", "Te", "Te", "Te", "Te", "Te", "Te", "Te", "Te", "Te", "Te", "Mo", "Mo", "Mo", "Mo", "Mo", "Mo", "Mo", "Mo", "Mo", "Mo", "Mo", "Mo", "Mo", "Mo", "Mo", "Mo", "Mo", "Mo", "Mo", "Mo", "Te", "Te", "Te", "Te", "Te", "Te", "Te", "Te", "Te", "Te", "Te", "Te", "Te", "Te", "Te", "Te", "Te", "Te", "Te", "Te"], "positions_A": [[-43.403, 0.027, 23.148], [-43.438, 2.131, 24.622], [-41.534, 1.077, 21.746], [-45.228, 3.196, 23.107], [-45.259, 5.298, 24.582], [-43.346, 4.25, 21.706], [-39.743, 0.025, 23.247], [-39.77, 2.138, 24.72], [-37.906, 1.099, 21.803], [-41.569, 3.195, 23.226], [-41.606, 5.306, 24.694], [-39.729, 4.26, 21.781], [-43.399, 6.364, 23.176], [-43.436, 8.458, 24.657], [-41.542, 7.421, 21.753], [-36.097, 0.047, 23.297], [-36.085, 2.157, 24.749], [-34.296, 1.097, 21.779], [-37.928, 3.201, 23.285], [-37.93, 5.312, 24.753], [-36.12, 4.26, 21.816], [-39.753, 6.36, 23.274], [-39.767, 8.476, 24.741], [-37.918, 7.434, 21.841], [-34.271, 3.208, 23.252], [-34.24, 5.326, 24.712], [-32.482, 4.275, 21.73], [-36.094, 6.374, 23.293], [-36.073, 8.497, 24.742], [-34.31, 7.429, 21.756], [-30.622, 3.223, 23.166], [-30.582, 5.338, 24.607], [-28.815, 4.26, 21.629], [-32.452, 6.385, 23.185], [-32.411, 8.498, 24.643], [-30.664, 7.431, 21.656], [-34.28, 9.544, 23.228], [-34.246, 11.667, 24.684], [-32.497, 10.61, 21.716], [-26.964, 3.209, 23.076], [-26.952, 5.322, 24.538], [-25.126, 4.255, 21.607], [-28.789, 6.378, 23.084], [-28.767, 8.484, 24.549], [-26.962, 7.427, 21.594], [-30.618, 9.545, 23.124], [-30.588, 11.659, 24.582], [-28.815, 10.587, 21.605], [-23.296, 3.198, 23.08], [-23.325, 5.301, 24.56], [-21.439, 4.254, 21.655], [-25.128, 6.372, 23.073], [-25.145, 8.478, 24.539], [-23.272, 7.423, 21.63], [-26.96, 9.54, 23.056], [-26.96, 11.64, 24.53], [-25.109, 10.588, 21.599], [0.234, 0.196, 18.273], [-2.506, 2.408, 18.272], [-5.242, 4.623, 18.266], [-8.889, -0.457, 18.293], [-7.969, 6.822, 18.262], [-11.63, 1.788, 18.28], [-15.31, -3.281, 18.298], [-14.394, 3.986, 18.277], [-18.053, -1.042, 18.281], [-20.811, 1.148, 18.271], [-2.047, 6.095, 17.692], [-4.781, 8.31, 17.683], [-5.693, 1.018, 17.692], [-11.18, 5.457, 17.71], [-8.434, 3.237, 17.7], [-12.092, -1.826, 17.724], [-17.587, 2.62, 17.724], [-14.837, 0.398, 17.709], [-18.495, -4.662, 17.702], [-21.235, -2.451, 17.69], [-22.557, 1.78, 16.319], [-1.529, 0.824, 16.322], [-4.269, 3.032, 16.322], [-7.927, -2.034, 16.333], [-7.007, 5.241, 16.314], [-10.657, 0.179, 16.348], [-16.161, 4.628, 16.343], [-13.411, 2.407, 16.335], [-17.069, -2.645, 16.347], [-19.817, -0.432, 16.326], [-20.784, -4.781, 16.115], [-1.593, 3.759, 16.111], [-4.332, 5.971, 16.105], [-7.981, 0.893, 16.124], [-5.244, -1.316, 16.105], [-10.73, 3.126, 16.12], [-14.377, -1.945, 16.137], [-13.474, 5.341, 16.127], [-17.142, 0.301, 16.127], [-19.865, 2.493, 16.122], [-2.914, 7.989, 14.766], [-3.824, 0.703, 14.768], [-6.567, 2.907, 14.773], [-10.224, -2.147, 14.787], [-9.31, 5.134, 14.774], [-12.958, 0.07, 14.798], [-18.449, 4.517, 14.791], [-15.709, 2.301, 14.784], [-19.356, -2.765, 14.782], [-22.106, -0.555, 14.769], [-21.631, 3.129, 14.168], [-0.619, 2.171, 14.159], [-3.364, 4.379, 14.158], [-7.023, -0.692, 14.164], [-6.103, 6.593, 14.153], [-9.761, 1.526, 14.18], [-13.417, -3.529, 14.179], [-12.504, 3.751, 14.173], [-16.15, -1.3, 14.191], [-18.9, 0.911, 14.164], [-1.517, 6.92, 11.198], [-2.431, -0.361, 11.198], [-5.172, 1.855, 11.198], [-10.655, 6.287, 11.198], [-7.913, 4.071, 11.198], [-11.569, -0.994, 11.198], [-17.051, 3.438, 11.198], [-14.31, 1.222, 11.198], [-17.965, -3.843, 11.198], [-20.707, -1.627, 11.198], [-21.181, -5.292, 10.589], [-1.992, 3.255, 10.589], [-4.733, 5.471, 10.589], [-8.388, 0.406, 10.589], [-7.474, 7.687, 10.589], [-11.13, 2.622, 10.589], [-14.785, -2.443, 10.589], [-13.871, 4.838, 10.589], [-17.526, -0.227, 10.589], [-20.268, 1.989, 10.589], [-2.514, 8.546, 9.247], [-3.427, 1.266, 9.247], [-6.169, 3.481, 9.247], [-9.824, -1.584, 9.247], [-8.91, 5.697, 9.247], [-12.565, 0.632, 9.247], [-16.221, -4.432, 9.247], [-15.307, 2.848, 9.247], [-18.962, -2.217, 9.247], [-21.703, -0.001, 9.247], [-2.458, 5.616, 9.032], [-5.199, 7.832, 9.032], [-6.113, 0.551, 9.032], [-11.596, 4.983, 9.032], [-8.854, 2.767, 9.032], [-12.51, -2.298, 9.032], [-17.992, 2.134, 9.032], [-15.251, -0.082, 9.032], [-18.906, -5.147, 9.032], [-21.648, -2.931, 9.032], [-22.169, 2.362, 7.668], [-1.151, 1.412, 7.668], [-3.893, 3.628, 7.668], [-7.548, -1.437, 7.668], [-6.634, 5.844, 7.668], [-10.289, 0.779, 7.668], [-15.772, 5.211, 7.668], [-13.031, 2.995, 7.668], [-16.686, -2.07, 7.668], [-19.427, 0.146, 7.668], [-3.46, 7.235, 7.085], [-4.374, -0.046, 7.085], [-7.115, 2.17, 7.085], [-10.77, -2.895, 7.085], [-9.856, 4.386, 7.085], [-13.512, -0.679, 7.085], [-18.994, 3.753, 7.085], [-16.253, 1.537, 7.085], [-19.908, -3.528, 7.085], [-22.65, -1.312, 7.085]]}}], "notes_on_the_results": {"notes": ["in the slab's own method the sheet's conduction edge lies at +0.04 eV from the Fermi level, so with 0.1 eV of smearing electrons enter that band and hold the Fermi level there; the electron barrier uses HSE06's edge with its spin–orbit shift, which lies at +0.23 eV from that one"]}, "run_times": ["starting structure from the learned potential PET-MAD (177 atoms): 98 s on 16 vCPUs (AMD EPYC).", "r²SCAN+rVV10 relaxation in our DFT code, 2 runs (177 atoms): 5,964 to 6,124 s each on 60 vCPUs (Intel Xeon).", "r²SCAN+rVV10 single point in our DFT code (177 atoms): 330 s on 60 vCPUs (AMD EPYC).", "r²SCAN+rVV10 single points on the whole and its two parts in our DFT code (177 atoms): 517 s on 60 vCPUs (Intel Xeon)."]}